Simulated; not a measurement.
{"formula": "LuVO4", "space_group": "I4_1/a", "property": "surface energy and band edges", "of": {"face": "(1 1 2)", "termination": "O, with 2 O at 0.93 Å beneath it as cut"}, "method": {"name": "r²SCAN on a slab, with HSE06 for the band edges that are marked so", "program": "dft", "known_error": "In our tests on ten faces, ionisation energies were on average 0.4 eV off in HSE06 and 0.8 in r²SCAN, and up to 1.1 and 1.7 too low (MgO), and seven faces' affinities 0.3 and 0.4 eV off on average, and up to 0.9 and 1.2; the surface energy is untested."}, "notes": ["The band edges are the crystal's own, and leave out the face's states in the gap.", "The cut isn't flat, but goes round some atoms.", "The cut breaks 17.4 Lu–O (2.30 to 2.34 Å) bonds per nm², for the two new faces together.", "The slab is bare and stoichiometric. A learned potential (PET-OMat) chose its cut and starting positions, from which r²SCAN relaxed it, with its middle held. A reconstruction may have been missed.", "The remaining notes are on the crystal's structure and ground state.", "A real form can lie above another if it is made at high pressure or temperature. DFT can also misrank two forms, as r²SCAN puts rutile above anatase, and hcp Co above bcc.", "In our tests on thirteen oxides of pentavalent V, the gap in r²SCAN was from 13% narrower than the measured one to 30% wider, and more often wider."], "structure": {"origin_choice": 2, "cell": {"a": 4.97, "c": 10.991}, "sites": [["Lu", "4a", 0, 0.25, 0.125], ["V", "4b", 0, 0.25, 0.625], ["O", "16f", 0.1502, 0.006, 0.2938]], "relaxed_in": "r²SCAN", "starting_structure": "a calculated one from the Materials Project", "slab": {"atoms": 72, "thickness_A": 17.8, "surface_cell": {"a": 6.52, "b": 7.03, "gamma": 90.0}}}, "values": {"surface_energy_J_per_m2": 1.06, "ionisation_energy_eV": 7.74, "electron_affinity_eV": 4.8, "ionisation_energy_hse06_eV": 8.49, "electron_affinity_hse06_eV": 4.31, "gap_at_face_eV": 2.66, "filled_surface_states_above_valence_top_eV": 0.29, "tensile_surface_stress_averaged_over_directions_N_per_m": 1.0, "outer_atoms_move_out_from_slab_middle_A": {"O": -0.07}}, "ground_state": {"method": "r²SCAN", "program": "dft", "energy_above_hull_meV_per_atom": 21, "magnetic_order": "none"}, "notes_on_the_results": {"notes": ["The remaining notes are on the crystal's structure and ground state.", "The crystal's relaxation began in space group C2/c with 12 atoms in the primitive cell, and ended within 0.03 Å of the higher symmetry of space group I4_1/a.", "The crystal lies 21 meV per atom above another structure of this formula, a measured one (COD 9013518) in space group I4_1/amd."]}, "run_times": {"this_property": ["The learned potential PET-OMat, first guess at the structure, which DFT may not use (12 atoms): 10 s on 4 vCPUs (AMD EPYC).", "The learned potential PET-OMat, screening and relaxations of candidate slabs, 3 runs (at most 128 atoms): from 1.8 min (1 face) to 7.6 min (12 faces) on 16 vCPUs, summing to 12 min.", "r²SCAN relaxation in a fixed cell, 6 runs (cell with vacuum): from 13 s (24 atoms, 16 k-points, 7 steps) to 33 s (60 atoms, 12 k-points, 5 steps) on 16 vCPUs (AMD EPYC), summing to 2.2 min.", "r²SCAN single point, 7 runs: from 6 s (12 atoms, 5×5×5 k-mesh) to 32 s (48 atoms, 4 k-points, cell with vacuum) on 4 vCPUs (AMD EPYC), summing to 1.8 min.", "r²SCAN single point, 5 runs (cell with vacuum): from 10 s (36 atoms, 20 k-points) to 36 s (60 atoms, 20 k-points) on 16 vCPUs (AMD EPYC), summing to 1.7 min.", "r²SCAN single point with band energies, 3 runs (cell with vacuum): from 31 s (36 atoms, 25 k-points, bands at 38 k-points) to 61 s (72 atoms, 12 k-points, bands at 20 k-points) on 16 vCPUs (AMD EPYC), summing to 2.1 min.", "r²SCAN single point with band energies (12 atoms, 75 k-points, bands at 1 k-point): 7 s on 4 vCPUs (AMD EPYC).", "HSE06 single point with band energies (12 atoms, 75 k-points, bands at 2 k-points): 16 s on 16 vCPUs (AMD EPYC).", "HSE06 single point, 3 runs (cell with vacuum): from 71 s (24 atoms, 9 k-points) to 11 min (48 atoms, 4 k-points) on 16 vCPUs (AMD EPYC), summing to 18 min.", "Together these used 9.8 vCPU-hours.", "These runs were for 3 cuts of its faces together."]}}